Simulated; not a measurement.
{"formula": "ScZrTi2Bi2", "space_group": "I4mm", "property": "orbital make-up of the electronic states", "method": {"name": "r²SCAN, with Löwdin's projections of the states", "program": "our DFT code", "known_error": "In our tests on 61 crystals, our DFT code and VASP agreed within 0.05 eV on a centre and 1 point on a share nine times in ten, but another choice of orbitals often changes a share by 10 to 60% of itself, and typically moves a centre by 0.1 eV, or by 0.3 for an early metal's d and 0.7 for a metal's p."}, "notes": ["Our DFT code projects the states on free atoms' orbitals, made orthogonal by Löwdin's method, and our own script averages over energy, so counts and shares are approximate.", "A shell's centre is the mean energy of the middle 80% of its filled states, over all its element's atoms, and its marks are the means around their 10% and 90% points. Its count includes its share of the bonds, so a formally empty shell has one too.", "Energies are from the Fermi level, and states are counted down to −17 eV. A shell may have gaps between its marks, so its centre is a mean and needn't be a level. Weight in a distant band can pull a mark far out, and the centre too.", "Densities of states are of both spins, and are converged to about 5%, except beside narrow peaks and in dips. Those at the Fermi level are averaged over about 0.1 eV, so beside a steep edge they take in its tail.", "The rest of the states lies in shells that aren't named, such as most elements' outer s, or in no orbital, as between the atoms. Most metals' empty p shells aren't projected on, so their neighbours' counts and shares take in part of that weight.", "The d shell of Sc is wide enough to take in part of the neighbours' states, so its weight in the filled states and at the Fermi level can be too high.", "These states are calculated without spin–orbit coupling, which would split Bi 6p.", "The remaining notes are on the crystal's structure and ground state.", "r²SCAN can give a metal moments that are too large, or that the real one lacks, and can choose the wrong order."], "caution": "The crystal's structure or ground state is in some doubt; see the notes after the results.", "structure": {"cell": {"a": 4.122, "c": 15.632}, "sites": [["Sc", "2a", 0, 0, 0], ["Zr", "2a", 0, 0, 0.3449], ["Ti", "4b", 0, 0.5, 0.1744], ["Bi", "2a", 0, 0, 0.5386], ["Bi", "2a", 0, 0, 0.8089]], "relaxed_in": "r²SCAN", "starting_structure": "a calculated one from the Open Quantum Materials Database"}, "values": {"filled_shells": {"Sc 3d": {"electrons_per_atom": 2.0, "centre_eV": -1.69, "lower_mark_eV": -5.5, "upper_mark_eV": -0.3}, "Zr 4d": {"electrons_per_atom": 3.3, "centre_eV": -1.85, "lower_mark_eV": -5.6, "upper_mark_eV": -0.3}, "Ti 3d": {"electrons_per_atom": 3.0, "centre_eV": -1.42, "lower_mark_eV": -3.7, "upper_mark_eV": -0.3}, "Bi 6s": {"electrons_per_atom": 1.6, "centre_eV": -11.93, "lower_mark_eV": -12.4, "upper_mark_eV": -10.5}, "Bi 6p": {"electrons_per_atom": 3.8, "centre_eV": -3.64, "lower_mark_eV": -5.2, "upper_mark_eV": -2.2}}, "states_at_the_fermi_level_per_eV_per_atom": 0.52, "mean_states_per_eV_per_atom_in_ranges_from_the_fermi_level": {"−1.5 to 0 eV": 0.81, "−0.3 to 0 eV": 0.65, "0 to 0.3 eV": 0.47, "0 to 1.5 eV": 0.88}, "shares_at_the_fermi_level_percent": {"Ti 3d": 47, "Zr 4d": 28, "Sc 3d": 16, "Bi 6p": 3, "the rest": 5}, "states_at_the_fermi_level_per_eV_per_atom_of_its_element": {"Sc 3d": 0.49, "Zr 4d": 0.88, "Ti 3d": 0.73, "Bi 6s": 0.003, "Bi 6p": 0.051}}, "ground_state": {"method": "r²SCAN", "program": "our DFT code", "energy_above_hull_meV_per_atom": 55, "magnetic_order": "antiferromagnetic"}, "notes_on_the_results": {"notes": ["Within 1.5 eV of the Fermi level the density of states, per eV and atom and averaged over about 0.1 eV, is highest (1.55) at the upper end of that range. Within 1.5 eV of the Fermi level it is lowest (0.46) at −1.20 eV.", "The remaining notes are on the crystal's structure and ground state.", "In its magnetic order, a distortion shifts atoms by up to 0.03 Å, which is averaged out in the structure that is given."]}, "run_times": {"this_property": ["Our DFT code, r²SCAN single point with density of states (24 atoms, 7×7×7 k-mesh, 13×13×13 k-mesh for the density of states, spin-polarised): 24 min on 16 vCPUs (AMD EPYC)."]}}